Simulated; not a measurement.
{"formula": "SbAt3Br2Cl6", "space_group": "P-1", "property": "electric field gradients and quadrupole couplings", "method": {"name": "r²SCAN+rVV10", "program": "dft", "known_error": "In our tests on 74 crystals, 83 quadrupole couplings of various elements lay typically 10% from the measured ones, and within 25% four times in five, though small ones can be far off."}, "notes": ["The gradients are for atoms at rest. Vzz is the tensor's principal value of largest size. A coupling is the size of eQVzz/h, for the isotope's tabulated quadrupole moment Q (Stone, IAEA, INDC(NDS)-0833, 2021). A site's number counts its element's sites in the structure's order.", "Spin–orbit coupling is left out, which can move the gradients at and beside Sb and At. In our tests it moved some heavy elements' by next to nothing, and Bi's in Bi₂Se₃ by over half.", "We haven't compared a gradient at At1 and At2 with measurement, so the known error doesn't cover it.", "The remaining notes are on the crystal's structure and ground state.", "Nearly all the compounds of At from which the hull is built are copies of like elements' compounds, so a missing competing phase is likelier than usual.", "Spin–orbit coupling, left out unless a result names it, is strong in At. In our r²SCAN tests it raised four astatides' formation energies by 0.2 eV per At atom, lowered KAtF₄'s by as much, and narrowed the astatides' gaps by up to 0.9 eV.", "With spin–orbit coupling a gap in r²SCAN+rVV10 is usually too narrow, so it needn't be nearer the real one than the gap without."], "caution": "Some of these results are doubtful; see the notes after them.", "structure": {"cell": {"a": 7.308, "b": 7.275, "c": 7.756, "alpha": 86.83, "beta": 97.64, "gamma": 96.66}, "sites": [["Sb", "1a", 0, 0, 0], ["At", "1g", 0, 0.5, 0.5], ["At", "2i", 0.3368, 0.7333, 0.6867], ["Br", "2i", 0.4848, 0.2472, 0.5842], ["Cl", "2i", 0.1021, 0.0272, 0.2997], ["Cl", "2i", 0.1603, 0.7201, 1.0022], ["Cl", "2i", 0.274, 0.1906, 0.9364]], "relaxed_in": "r²SCAN+rVV10", "starting_structure": "a guess, made by putting other elements into another crystal's structure, with its cell estimated from like compounds, by learned potentials and a fit to DFT's volumes"}, "values": {"sites": {"Sb": {"Vzz_1e21_V_per_m2": 9.87, "asymmetry": 0.6, "isotope": "121Sb", "quadrupole_coupling_size_MHz": 130, "highest_NQR_line_MHz": 36.7}, "At1": {"Vzz_1e21_V_per_m2": 331, "asymmetry": 0.11}, "At2": {"Vzz_1e21_V_per_m2": 288, "asymmetry": 0.8}, "Br": {"Vzz_1e21_V_per_m2": 75.1, "asymmetry": 0.05, "isotope": "79Br", "quadrupole_coupling_size_MHz": 561, "highest_NQR_line_MHz": 281}, "Cl1": {"Vzz_1e21_V_per_m2": 27.2, "asymmetry": 0.05, "Vzz_axis": "towards a neighbouring Sb", "isotope": "35Cl", "quadrupole_coupling_size_MHz": 53.7, "highest_NQR_line_MHz": 26.9}, "Cl2": {"Vzz_1e21_V_per_m2": 19.1, "asymmetry": 0.67, "Vzz_axis": "towards a neighbouring Sb", "isotope": "35Cl", "quadrupole_coupling_size_MHz": 37.8, "highest_NQR_line_MHz": 20.3}, "Cl3": {"Vzz_1e21_V_per_m2": 25.0, "asymmetry": 0.03, "Vzz_axis": "towards a neighbouring Sb", "isotope": "35Cl", "quadrupole_coupling_size_MHz": 49.4, "highest_NQR_line_MHz": 24.7}}}, "ground_state": {"method": "r²SCAN+rVV10", "program": "dft", "energy_above_hull_meV_per_atom": 12, "magnetic_order": "none"}, "notes_on_the_results": {"notes": ["By Löwdin's projections, Cl1's p orbital along the axis of Vzz holds 1.48 electrons, and the two across it 1.95 each on average; Cl2's p orbital along the axis of Vzz holds 1.57 electrons, and the two across it 1.90 each on average; Cl3's p orbital along the axis of Vzz holds 1.52 electrons, and the two across it 1.95 each on average. These counts move charge from anions to cations, so they compare only between sites with like neighbours, and to about 0.03 electron. In our tests such counts followed large changes of a gradient, but not always those of about 10%.", "Where the asymmetry is near 1, Vzz's sign and axis say little.", "The remaining notes are on the crystal's structure and ground state.", "At its size, the gap in r²SCAN+rVV10 is typically 20 to 40% too narrow, by our tests, and can be under half the real one."]}, "run_times": {"this_property": ["r²SCAN+rVV10 single point with electric field gradients (12 atoms, 108 k-points): 8 s on 16 vCPUs (AMD EPYC).", "r²SCAN+rVV10 single point (12 atoms, 108 k-points): 12 s on 16 vCPUs (AMD EPYC).", "Together these used 5.3 vCPU-minutes."]}}